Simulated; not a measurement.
{"material": "Zr₃In on AlN(10-10)", "family": "contacts to nitride semiconductors", "design": {"semiconductor": "AlN", "face": "(10-10)", "contact": "Zr3In"}, "name": "Zr₃In on AlN(10-10)", "semiconductor": "AlN", "semiconductor_face": "(10-10)", "contact": "Zr3In", "contact_structure": "relaxed from COD 1539279", "contact_space_group": "Pm-3m", "spin": "none, so any magnetic order is left out", "terminating_element": null, "segregated_element": null, "method": "Periodic cells of alternating semiconductor and contact, each with two interfaces and its own orientation of the contact, which takes the strain. The learned potential PET-MAD chose each cell's endings and arrangement. Our DFT code then relaxed all but the semiconductor's middle in r²SCAN (PAW, 480 eV). A barrier joins r²SCAN's Fermi level to the bulk's HSE06 band edges through the electrostatic potential in that middle, with spin–orbit coupling in the valence edge. It and the interface energy are means of the cell's two interfaces. The interface energy is against the bulk semiconductor and the strained contact, whose strain energy is the learned potential's, at the chemical potentials given, which are in the middle of any range that is left free, and against the pure element for any added atoms. That with no reservoir has each cell at the potentials that favour it least, of those that the two crystals allow. A relaxation has settled once its forces are under 0.12 eV/Å and the next step promises under 0.03 eV, or once they are under 0.35 eV/Å and two steps have gained under 0.03 eV.", "check_against_measurements": {"summary": "This method failed its comparison with measurements on such contacts. Against published electron barriers of 13 contacts on GaN and AlN, it was 1.16 eV off (root mean square), though studies of n-type and p-type layers differ by more than that among themselves. Within one study, the difference between two contacts was 1.00 eV off, which is worse than the 0.42 eV of predicting none. AlGaN₂, BN, most compounds and interface energies are unchecked. That comparison came before the search was made to favour stoichiometric faces, and a rerun of most of its cases was still worse than predicting none. The calculated gaps of GaN and AlN are 3.15 and 5.61 eV, against a measured 3.43 (Liu et al., MRS Proceedings) and 6.02 (Physical Review B 82, 075208, 2010). So these values are this method's, and aren't known to be a real contact's.", "properties": {}}, "notes": ["every interface is clean and at 0 K; the search lets the outer 3 to 4 Å of each crystal mix, which for a reactive metal can take up most or all of the contact, as that may be only 11 Å thick", "the search is short and can miss the lowest arrangement, and the barriers have no image lowering or band bending", "the k-mesh is shifted to leave out the zone's centre, so states at a band's very edge aren't sampled; a negative barrier means that the Fermi level lies in the band, and its size is rough", "VASP supplied the band edges' small steps from the k-mesh to the true extrema, and the spin–orbit shift", "in choosing the cells, any more or less N than a stoichiometric face has was priced at whichever end of the semiconductor's range of chemical potentials favours it least"], "caution": "Some of these results are doubtful; see the notes after them.", "electron_barrier_eV": 2.2, "hole_barrier_eV": 3.41, "hse06_band_gap_eV": 5.61, "interface_energy_J_per_m2": 1.27, "interface_energy_with_no_reservoir_J_per_m2": 1.85, "values_are": "means over the cells", "cells_without_a_result": 0, "barrier_standard_error_eV": 0.35, "barrier_standard_error_is": "from the difference between a cell's two interfaces", "chemical_potentials_against_the_elements_eV": {"Al": -1.63, "N": -1.63, "Zr": -0.2, "In": -0.61}, "cells": [{"contact_face": "(100)", "contact_strains_percent": [5.0, -1.6], "area_angstrom2": 61.8, "formula": "Al75In9N77Zr33", "electron_barrier_eV": 2.2, "hole_barrier_eV": 3.41, "interface_energy_J_per_m2": 1.27, "rough_electron_barriers_at_the_semiconductors_upper_and_lower_faces_from_the_field_in_its_middle_eV": [1.85, 2.55], "k_mesh": [4, 4, 1], "largest_force_eV_per_angstrom": 0.114, "relaxation_settled": true, "thickest_mixed_layer_angstrom": 2.3, "contact_atoms": 42, "contact_atoms_over_3.6_angstrom_from_the_semiconductors": 22, "structure_from_the_learned_potential": {"lattice_angstrom": [[-6.212, 0.0, 0.0], [-3.106, -9.947, 0.0], [1.558, 2.477, 41.117]], "species": ["Zr", "In", "Zr", "Zr", "In", "In", "Zr", "N", "Zr", "Zr", "Zr", "Zr", "Zr", "N", "Al", "Al", "N", "N", "Al", "Al", "Al", "N", "N", "N", "N", "Al", "Al", "Al", "N", "N", "Al", "Al", "Al", "Al", "N", "N", "Al", "Al", "N", "N", "N", "N", "Al", "Al", "N", "N", "N", "N", "Al", "Al", "Al", "Al", "Al", "N", "Al", "N", "Al", "N", "Al", "N", "Al", "N", "Al", "N", "Al", "N", "Al", "N", "Al", "N", "Al", "N", "Al", "N", "Al", "N", "Al", "N", "Al", "N", "Al", "N", "Al", "N", "Al", "N", "Al", "N", "Al", "N", "Al", "N", "Al", "N", "Al", "N", "Al", "N", "Al", "N", "Al", "N", "Al", "N", "Al", "N", "Al", "N", "Al", "N", "Al", "N", "Al", "N", "Al", "N", "Al", "N", "Al", "N", "Al", "N", "Al", "N", "Al", "N", "Al", "N", "Al", "N", "Al", "N", "Al", "Al", "Al", "Al", "N", "N", "N", "N", "Al", "Al", "N", "N", "N", "Al", "Al", "N", "Al", "Al", "N", "Al", "Al", "N", "N", "N", "Al", "Al", "N", "N", "N", "N", "Zr", "Zr", "Zr", "N", "Zr", "Zr", "Zr", "Al", "In", "In", "Zr", "In", "Zr", "Zr", "Zr", "Zr", "Zr", "Zr", "Zr", "Zr", "In", "In", "In", "Zr", "Zr", "Zr", "Zr", "Zr", "Zr", "Zr", "Zr", "Zr"], "cartesian_positions_angstrom": [[-3.107, -4.669, -17.12], [-6.211, -4.698, -17.104], [-6.206, -8.048, -16.986], [-6.212, -1.403, -16.885], [-3.092, -8.056, -16.882], [-3.11, -1.36, -16.806], [-4.647, -6.283, -14.839], [-3.107, -4.744, -14.853], [-7.71, -6.186, -14.773], [-1.576, -3.213, -14.735], [-4.717, -3.325, -14.654], [-4.658, -9.598, -14.528], [-7.767, -9.552, -14.525], [-6.211, -4.796, -13.606], [-6.225, -1.587, -13.008], [-3.12, -1.662, -12.971], [-6.216, -9.647, -12.927], [-3.105, -9.591, -12.916], [-6.185, -7.734, -12.91], [-3.108, -7.678, -12.902], [-6.211, -5.018, -11.573], [-6.208, -6.912, -11.223], [-3.103, -6.92, -11.167], [-6.217, -1.83, -11.143], [-3.111, -1.836, -11.102], [-3.107, -5.074, -11.075], [-3.108, 0.032, -11.042], [-6.213, 0.049, -11.04], [-4.704, -4.398, -10.488], [-1.51, -4.398, -10.487], [-4.673, -2.49, -10.335], [-1.548, -2.49, -10.335], [-7.735, -7.451, -10.265], [-4.683, -7.451, -10.263], [-4.664, -9.318, -10.23], [-7.763, -9.317, -10.228], [-4.685, -4.958, -8.551], [-7.74, -4.959, -8.551], [-4.665, -1.917, -8.532], [-1.55, -1.917, -8.531], [-7.759, -6.842, -8.515], [-4.664, -6.842, -8.514], [-1.554, -0.013, -8.45], [-4.66, -0.013, -8.45], [-3.107, -4.382, -7.692], [-6.213, -4.371, -7.654], [-3.107, -9.347, -7.6], [-6.213, -9.351, -7.598], [-3.107, -2.485, -7.628], [-6.213, -2.479, -7.615], [-3.105, -7.444, -7.608], [-6.212, -7.449, -7.599], [-3.106, -4.957, -5.835], [-3.106, -6.853, -5.837], [-6.212, -4.959, -5.822], [-6.212, -6.854, -5.832], [-3.106, -9.937, -5.802], [-6.212, -1.889, -5.836], [-6.212, -9.942, -5.802], [-3.106, -1.896, -5.843], [-4.659, -7.446, -4.931], [-4.659, -9.345, -4.931], [-7.765, -7.446, -4.931], [-7.765, -9.345, -4.931], [-1.553, -2.472, -4.931], [-1.553, -4.371, -4.931], [-4.659, -2.472, -4.931], [-4.659, -4.371, -4.931], [-1.553, -4.959, -3.138], [-7.765, -6.858, -3.138], [-4.659, -4.959, -3.138], [-4.659, -6.858, -3.138], [-7.765, -9.932, -3.138], [-4.659, -1.885, -3.138], [-4.659, -9.932, -3.138], [-1.553, -1.885, -3.138], [-3.106, -7.446, -2.242], [-3.106, -9.345, -2.242], [-6.212, -7.446, -2.242], [-6.212, -9.345, -2.242], [-6.212, -2.472, -2.242], [-6.212, -4.371, -2.242], [-3.106, -2.472, -2.242], [-3.106, -4.371, -2.242], [-6.212, -4.959, -0.448], [-6.212, -6.858, -0.448], [-3.106, -4.959, -0.448], [-3.106, -6.858, -0.448], [-6.212, -9.932, -0.448], [-3.106, -1.885, -0.448], [-3.106, -9.932, -0.448], [-6.212, -1.885, -0.448], [-7.765, -7.446, 0.448], [-7.765, -9.345, 0.448], [-4.659, -7.446, 0.448], [-4.659, -9.345, 0.448], [-4.659, -2.472, 0.448], [-4.659, -4.371, 0.448], [-1.553, -2.472, 0.448], [-1.553, -4.371, 0.448], [-4.659, -4.959, 2.242], [-4.659, -6.858, 2.242], [-1.553, -4.959, 2.242], [-7.765, -6.858, 2.242], [-4.659, -9.932, 2.242], [-1.553, -1.885, 2.242], [-7.765, -9.932, 2.242], [-4.659, -1.885, 2.242], [-6.212, -7.446, 3.138], [-6.212, -9.345, 3.138], [-3.106, -7.446, 3.138], [-3.106, -9.345, 3.138], [-3.106, -2.472, 3.138], [-3.106, -4.371, 3.138], [-6.212, -2.472, 3.138], [-6.212, -4.371, 3.138], [-3.106, -4.959, 4.931], [-3.106, -6.858, 4.931], [-6.212, -4.959, 4.931], [-6.212, -6.858, 4.931], [-3.106, -9.932, 4.931], [-6.212, -1.885, 4.931], [-6.212, -9.932, 4.931], [-3.106, -1.885, 4.931], [-4.659, -7.444, 5.817], [-4.659, -9.342, 5.838], [-7.765, -7.443, 5.819], [-7.765, -9.342, 5.84], [-1.554, -2.476, 5.807], [-1.554, -4.373, 5.85], [-4.658, -2.475, 5.808], [-4.659, -4.372, 5.848], [-1.552, 0.01, 7.598], [-4.658, 0.012, 7.602], [-4.657, -4.974, 7.617], [-7.765, -4.975, 7.62], [-1.554, -1.888, 7.624], [-4.654, -1.886, 7.627], [-4.656, -6.864, 7.64], [-7.767, -6.866, 7.646], [-6.209, -2.492, 8.47], [-3.104, -2.488, 8.482], [-6.209, -9.338, 8.517], [-3.108, -9.348, 8.522], [-6.209, -4.384, 8.545], [-3.109, -7.454, 8.524], [-6.208, -7.44, 8.527], [-3.108, -4.384, 8.556], [-3.089, 0.032, 10.258], [-6.224, 0.008, 10.262], [-6.217, -1.898, 10.289], [-6.208, -4.983, 10.31], [-3.106, -4.99, 10.321], [-3.089, -1.876, 10.317], [-6.2, -6.863, 10.342], [-3.116, -6.894, 10.355], [-1.54, -2.517, 11.149], [-4.658, -2.466, 11.169], [-1.551, -4.426, 11.28], [-4.66, -4.405, 11.319], [-7.764, -9.53, 11.324], [-4.658, -9.474, 11.346], [-7.765, -7.433, 11.685], [-4.658, -7.323, 11.749], [-3.08, -0.583, 12.998], [-1.523, -2.216, 13.039], [-6.19, -0.4, 13.074], [-6.22, -3.967, 13.174], [-3.101, -4.096, 13.201], [-3.05, -7.15, 14.01], [-4.642, -2.242, 15.303], [-4.69, -8.956, 15.323], [-1.546, -2.208, 15.366], [-7.717, -5.429, 15.427], [-7.674, -8.962, 15.414], [-4.734, -5.51, 15.475], [-3.091, -0.6, 17.612], [-3.1, -7.218, 17.492], [-6.213, -3.842, 17.631], [-6.206, -7.224, 17.601], [-3.127, -3.848, 17.621], [-6.187, -0.59, 17.591], [-4.634, -8.833, 19.751], [-7.773, -5.581, 19.756], [-4.654, -2.215, 19.8], [-7.752, -8.846, 19.756], [-4.658, -5.567, 19.76], [-1.548, -2.215, 19.802], [-3.093, -0.495, 21.932], [-3.094, -7.221, 21.992], [-6.214, -3.936, 21.91], [-6.206, -7.223, 21.991], [-3.094, -3.937, 21.92], [-6.213, -0.493, 21.941]]}, "structure_relaxed_in_r2scan": {"lattice_angstrom": [[-6.212, 0.0, 0.0], [-3.106, -9.947, 0.0], [1.54, 2.441, 41.086]], "species": ["Zr", "In", "Zr", "Zr", "In", "In", "Zr", "N", "Zr", "Zr", "Zr", "Zr", "Zr", "N", "Al", "Al", "N", "N", "Al", "Al", "Al", "N", "N", "N", "N", "Al", "Al", "Al", "N", "N", "Al", "Al", "Al", "Al", "N", "N", "Al", "Al", "N", "N", "N", "N", "Al", "Al", "N", "N", "N", "N", "Al", "Al", "Al", "Al", "Al", "N", "Al", "N", "Al", "N", "Al", "N", "Al", "N", "Al", "N", "Al", "N", "Al", "N", "Al", "N", "Al", "N", "Al", "N", "Al", "N", "Al", "N", "Al", "N", "Al", "N", "Al", "N", "Al", "N", "Al", "N", "Al", "N", "Al", "N", "Al", "N", "Al", "N", "Al", "N", "Al", "N", "Al", "N", "Al", "N", "Al", "N", "Al", "N", "Al", "N", "Al", "N", "Al", "N", "Al", "N", "Al", "N", "Al", "N", "Al", "N", "Al", "N", "Al", "N", "Al", "N", "Al", "N", "Al", "N", "Al", "Al", "Al", "Al", "N", "N", "N", "N", "Al", "Al", "N", "N", "N", "Al", "Al", "N", "Al", "Al", "N", "Al", "Al", "N", "N", "N", "Al", "Al", "N", "N", "N", "N", "Zr", "Zr", "Zr", "N", "Zr", "Zr", "Zr", "Al", "In", "In", "Zr", "In", "Zr", "Zr", "Zr", "Zr", "Zr", "Zr", "Zr", "Zr", "In", "In", "In", "Zr", "Zr", "Zr", "Zr", "Zr", "Zr", "Zr", "Zr", "Zr"], "cartesian_positions_angstrom": [[-3.109, -4.616, -17.282], [-6.215, -4.66, -17.087], [-6.214, -8.012, -16.949], [-6.218, -1.35, -16.839], [-3.116, -7.998, -16.866], [-3.102, -1.325, -16.754], [-4.692, -6.157, -14.742], [-3.107, -4.686, -15.171], [-7.764, -6.204, -14.774], [-1.498, -3.291, -14.652], [-4.682, -3.243, -14.674], [-4.647, -9.479, -14.513], [-7.774, -9.554, -14.511], [-6.206, -4.775, -13.54], [-6.222, -1.559, -13.005], [-3.086, -1.664, -12.976], [-6.209, -9.63, -12.902], [-3.111, -9.55, -12.885], [-6.232, -7.713, -12.914], [-3.096, -7.612, -12.888], [-6.21, -5.001, -11.542], [-6.213, -6.904, -11.21], [-3.107, -6.921, -11.134], [-6.21, -1.796, -11.12], [-3.105, -1.814, -11.091], [-3.102, -5.017, -11.36], [-3.106, 0.042, -11.032], [-6.214, 0.075, -11.026], [-4.682, -4.403, -10.476], [-1.524, -4.402, -10.471], [-4.666, -2.496, -10.349], [-1.544, -2.495, -10.348], [-7.748, -7.423, -10.263], [-4.677, -7.424, -10.265], [-4.668, -9.298, -10.206], [-7.758, -9.298, -10.208], [-4.671, -4.946, -8.605], [-7.752, -4.948, -8.602], [-4.66, -1.911, -8.517], [-1.551, -1.912, -8.517], [-7.76, -6.835, -8.493], [-4.664, -6.833, -8.495], [-1.555, -0.01, -8.46], [-4.658, -0.009, -8.461], [-3.106, -4.382, -7.684], [-6.211, -4.375, -7.664], [-3.106, -9.344, -7.593], [-6.212, -9.346, -7.589], [-3.106, -2.489, -7.632], [-6.211, -2.485, -7.626], [-3.107, -7.434, -7.614], [-6.211, -7.438, -7.605], [-3.106, -4.951, -5.857], [-3.106, -6.848, -5.823], [-6.212, -4.952, -5.85], [-6.212, -6.849, -5.819], [-3.106, -9.936, -5.814], [-6.212, -1.886, -5.827], [-6.212, -9.94, -5.813], [-3.106, -1.89, -5.829], [-4.659, -7.446, -4.931], [-4.659, -9.345, -4.931], [-7.765, -7.446, -4.931], [-7.765, -9.345, -4.931], [-1.553, -2.472, -4.931], [-1.553, -4.371, -4.931], [-4.659, -2.472, -4.931], [-4.659, -4.371, -4.931], [-1.553, -4.959, -3.138], [-7.765, -6.858, -3.138], [-4.659, -4.959, -3.138], [-4.659, -6.858, -3.138], [-7.765, -9.932, -3.138], [-4.659, -1.885, -3.138], [-4.659, -9.932, -3.138], [-1.553, -1.885, -3.138], [-3.106, -7.446, -2.242], [-3.106, -9.345, -2.242], [-6.212, -7.446, -2.242], [-6.212, -9.345, -2.242], [-6.212, -2.472, -2.242], [-6.212, -4.371, -2.242], [-3.106, -2.472, -2.242], [-3.106, -4.371, -2.242], [-6.212, -4.959, -0.448], [-6.212, -6.858, -0.448], [-3.106, -4.959, -0.448], [-3.106, -6.858, -0.448], [-6.212, -9.932, -0.448], [-3.106, -1.885, -0.448], [-3.106, -9.932, -0.448], [-6.212, -1.885, -0.448], [-7.765, -7.446, 0.448], [-7.765, -9.345, 0.448], [-4.659, -7.446, 0.448], [-4.659, -9.345, 0.448], [-4.659, -2.472, 0.448], [-4.659, -4.371, 0.448], [-1.553, -2.472, 0.448], [-1.553, -4.371, 0.448], [-4.659, -4.959, 2.242], [-4.659, -6.858, 2.242], [-1.553, -4.959, 2.242], [-7.765, -6.858, 2.242], [-4.659, -9.932, 2.242], [-1.553, -1.885, 2.242], [-7.765, -9.932, 2.242], [-4.659, -1.885, 2.242], [-6.212, -7.446, 3.138], [-6.212, -9.345, 3.138], [-3.106, -7.446, 3.138], [-3.106, -9.345, 3.138], [-3.106, -2.472, 3.138], [-3.106, -4.371, 3.138], [-6.212, -2.472, 3.138], [-6.212, -4.371, 3.138], [-3.106, -4.959, 4.931], [-3.106, -6.858, 4.931], [-6.212, -4.959, 4.931], [-6.212, -6.858, 4.931], [-3.106, -9.932, 4.931], [-6.212, -1.885, 4.931], [-6.212, -9.932, 4.931], [-3.106, -1.885, 4.931], [-4.658, -7.44, 5.836], [-4.658, -9.341, 5.827], [-7.766, -7.44, 5.834], [-7.765, -9.341, 5.828], [-1.554, -2.472, 5.826], [-1.553, -4.369, 5.835], [-4.658, -2.473, 5.827], [-4.658, -4.37, 5.837], [-1.552, 0.022, 7.614], [-4.661, 0.023, 7.615], [-4.658, -4.964, 7.636], [-7.764, -4.963, 7.633], [-1.555, -1.88, 7.618], [-4.657, -1.879, 7.621], [-4.654, -6.854, 7.629], [-7.767, -6.853, 7.626], [-6.212, -2.479, 8.502], [-3.106, -2.475, 8.513], [-6.212, -9.325, 8.504], [-3.106, -9.327, 8.514], [-6.212, -4.373, 8.54], [-3.102, -7.431, 8.554], [-6.212, -7.428, 8.538], [-3.104, -4.373, 8.546], [-3.105, 0.06, 10.268], [-6.215, 0.047, 10.281], [-6.223, -1.865, 10.28], [-6.214, -4.996, 10.334], [-3.101, -4.994, 10.338], [-3.096, -1.854, 10.305], [-6.22, -6.868, 10.308], [-3.092, -6.877, 10.343], [-1.545, -2.484, 11.172], [-4.666, -2.448, 11.188], [-1.55, -4.39, 11.269], [-4.658, -4.386, 11.278], [-7.759, -9.495, 11.32], [-4.671, -9.475, 11.322], [-7.746, -7.386, 11.807], [-4.663, -7.335, 11.719], [-3.116, -0.532, 12.99], [-1.541, -2.19, 13.055], [-6.23, -0.362, 13.062], [-6.222, -3.992, 13.18], [-3.084, -4.096, 13.193], [-3.122, -7.146, 14.02], [-4.662, -2.23, 15.272], [-4.707, -8.9, 15.31], [-1.561, -2.191, 15.339], [-7.747, -5.479, 15.396], [-7.64, -8.953, 15.374], [-4.804, -5.46, 15.463], [-3.1, -0.61, 17.567], [-3.124, -7.199, 17.494], [-6.246, -3.81, 17.59], [-6.236, -7.212, 17.566], [-3.122, -3.831, 17.575], [-6.217, -0.579, 17.538], [-4.664, -8.835, 19.722], [-7.792, -5.558, 19.722], [-4.676, -2.201, 19.76], [-7.783, -8.796, 19.682], [-4.674, -5.609, 19.702], [-1.57, -2.202, 19.862], [-3.137, -0.447, 21.903], [-3.109, -7.217, 21.952], [-6.224, -3.96, 21.884], [-6.234, -7.219, 21.96], [-3.178, -3.952, 21.866], [-6.168, -0.457, 21.89]]}}], "notes_on_the_results": {"notes": ["in its cell the two crystals have mixed, so the interface isn't abrupt: the barrier there is that of the mixed layer found, and not of the contact's own crystal and face, and the interface energy includes the heat of that reaction, as far as this thin cell and short search let it go", "the search could add or remove atoms at the chemical potentials given, as if from a reservoir, and the interface energy includes what that gained; had the two crystals been their only source, with pure elements left over, the same cells would give 1.85 J/m², or less if those elements reacted in turn"]}, "run_times": ["structure search with the learned potential PET-MAD (194 atoms): 772 s on 16 vCPUs (AMD EPYC).", "r²SCAN relaxation in our DFT code (194 atoms): 299 s on 16 vCPUs (AMD EPYC).", "r²SCAN single point in our DFT code (194 atoms): 828 s on 16 vCPUs (AMD EPYC)."]}